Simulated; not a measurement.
{"title": "H₂O breaking the Ge–Si back bond of (*Si)₂(*SiH)Ge(OH), on Si₀.₅Ge₀.₅(100)-(2×1), with one H on each dimer atom, at site 3", "sort": "cleavage of a back bond", "process": "chemical etching, by neutral molecules or atoms in a vacuum, with no ions, light or solvent", "equation": "(*Si)₂(*SiH)Ge(OH) + H₂O(g) → (*Si)(*SiH)Ge(OH)₂ + *SiH", "notation": "A star marks an atom that is bound to the rest of the solid, a dot a dangling bond, and (g) one molecule or atom in the gas.", "surface": "Si₀.₅Ge₀.₅(100)-(2×1), with one H on each dimer atom. On the reacting Ge atom, OH took the place of H.", "molecules": ["H₂O, water"], "series": [{"series": "A molecule breaks one of a surface atom's bonds (the etchant: H₂O; the surface: Si₀.₅Ge₀.₅(100)-(2×1), with one H on each dimer atom; the site: 3; the bond: to *Si (a back bond); the atom's end groups: (OH); the atom's bonds to the solid: 3)", "what_changes": "the proton's relay", "here": "none"}, {"series": "A molecule breaks one of a surface atom's bonds (the etchant: H₂O; the proton's relay: none; the surface: Si₀.₅Ge₀.₅(100)-(2×1), with one H on each dimer atom; the site: 3; the atom's end groups: (OH); the atom's bonds to the solid: 3; the kind of bond: one to the solid)", "what_changes": "the bond", "here": "to *Si (a back bond)"}, {"series": "A molecule breaks one of a surface atom's bonds (the etchant: H₂O; the proton's relay: none; the surface: Si₀.₅Ge₀.₅(100)-(2×1), with one H on each dimer atom; the site: 3; the bond: to *Si (a back bond); the atom's bonds to the solid: 3)", "what_changes": "the atom's end groups", "here": "(OH)"}, {"series": "A molecule breaks one of a surface atom's bonds (the etchant: H₂O; the proton's relay: none; the atom's end groups: (OH); the atom's bonds to the solid: 3; the kind of bond: one to the solid)", "what_changes": "the surface and its site, and where an atom has unlike bonds the one that breaks", "here": "Si₀.₅Ge₀.₅(100)-(2×1), with one H on each dimer atom; site 3; (*Si)₂(*SiH)Ge(OH); bond to *Si (a back bond)"}, {"series": "A molecule breaks one of a surface atom's bonds (the etchant: H₂O; the proton's relay: none; the surface: Si₀.₅Ge₀.₅(100)-(2×1), with one H on each dimer atom; the site: 3; the atom's end groups at first: (OH); the kind of bond: one to the solid; the earlier steps' gas: H₂O)", "what_changes": "the number of earlier steps on that atom, and where an atom has unlike bonds the one that breaks", "here": "0, (*Si)₂(*SiH)Ge(OH), bond to *Si (a back bond)"}], "method": {"slab": "The slab was cut from the bulk crystal, with 7 atomic layers and an H-capped back. The lowest 2 layers and their H are held. For this record DFT relaxed all but the 32 held atoms of the slab's 81 (Ge₂₈Si₂₈H₂₄O), in a periodic cell of 11.07 by 11.07 Å at 90° (1.22 nm²) that is 25 Å high. The cell's sides and the held atoms' places were set beforehand, with our DFT code, another plane-wave PAW code.", "dft": "Plane-wave PAW DFT in VASP 6.6.1, with a cutoff of 500 eV, a 2×2 mesh of k-points shifted from Γ by 0.5 and 0.5 of a step, Gaussian smearing of 0.01 eV and a dipole correction. Each gas is one molecule in a box, at the same cutoff. The PAW datasets are VASP's Ge_GW, Ge_d, H_GW, O_GW_new and Si, whose projectors are applied in real space on slabs. Of an element's two, the one with the d shell as valence is for its atoms in the bonds that the search named, those that leave, those bound to N, O or F before the step, and a gas's. Structures were converged on r²SCAN+rVV10's own forces, to 0.03 eV/Å unless a doubt says otherwise, by our optimiser, in which a learned potential only chooses the next point. Each energy is then a single point from a fresh start, with its total moment held at a whole number. Where a closed shell on a slab had orbitals that polarise easily, or a narrow gap, a start with opposed moments was tried too, and a triplet if that won, if the gap was narrow or, in r²SCAN+rVV10, if one atom had filled and empty levels close together. A molecule with a small gap was tried at other total moments. Other methods began from r²SCAN+rVV10's moments, and on a slab kept an open shell's total. The lowest state is given, and that search can miss a lower one. The values in HSE06-D3(BJ), rev-vdW-DF2 and RPBE are such single points on r²SCAN+rVV10's structures, and not those methods' own minima or saddles. RPBE has no dispersion term, so can put a state that dispersion binds, as it does a large adsorbed molecule, far too high. Short launches in RPBE start each run, seed its spins, and print the charges of r²SCAN+rVV10's orbitals, which they then hold still. Their energies and forces, of which VASP can warn, aren't used. HSE06's exact exchange is on VASP's coarser grid (PRECFOCK = Fast), which by an estimate puts about 1% of such cases off by 0.02 to 0.05 eV, or over 10% of a small value.", "search": "Paths were searched with the potential PET-MAD (PET-MAD-S 1.6, learned from r²SCAN without spin), with D3(BJ) added. From 2 choices of reacting atoms it relaxed 108 poses with the bonds half made, tried to climb from 14 of them to saddles, and drove the bonds from 10 other starts, and found 21 paths, repeats included. 5 of the lowest paths were then tried in DFT. The record gives one that runs downhill from the gas if there is one, and otherwise the lowest, preferring those without side reactions. Each saddle has a negative curvature in DFT, and was followed down on both sides. A lower path, or another reaction altogether, may exist. Any barrier between the gas and the path's start wasn't searched for in DFT. Beside those counts, a second search from 32 new starts, with another learned potential, offered DFT two further paths. The lowest product was also sought by a second search, from new starts.", "clusters": "A value “on a cluster” is the slab's in HSE06-D3(BJ), plus the named method's less HSE06-D3(BJ)'s on H18Ge3O2Si6, which is cut from each structure around the reacting atoms, with H on its 12 cut bonds. A gas is its own cluster. Those runs are PySCF's, all-electron and scalar-relativistic (X2C), with density fitting and no counterpoise correction. The functionals are in x2c-TZVPPall with added diffuse functions, and the VV10 and rVV10 terms are evaluated on densities that were converged without them. Whatever the cluster leaves out, such as most of a molecule's binding by dispersion, stays the hybrid's. As a test of the cut, the change from r²SCAN+rVV10 to HSE06-D3(BJ) in the barrier differs by 0.01 eV between cluster and slab, or 0% of that value. In six steps of deposition, ωB97M-V's values on a cluster lay a mean 0.07 eV (6%) from its values on the whole slab in our DFT code, mostly binding more, and 0.19 eV (25%) for one adsorption.", "zero_point_terms": "They are harmonic, from the vibrations of 14 atoms at and around the reacting bonds, with all the others held. DFT's are from central differences of 0.03 Å, which soften the turning of an X–H, so that a free H₂'s or HF's reads up to about 200i cm⁻¹. "}, "known_errors": ["Where 17 saddles from the same search were set against experiments, mostly for small molecules on silicon and metals, r²SCAN+rVV10's energy from the gas was off by 0.38 eV on average (70% of their mean size), and too low in 16. Against seven measured activation energies of eliminations from silanes, halodisilanes and germanes in the gas, r²SCAN+rVV10 with zero-point terms was off by 0.18 eV on average (8%), and missed our mark on the changes between like reactions (0.28 eV off, or about 100% of their mean size). On those molecules ωB97M-V (7%) and CCSD(T) (5%) met our marks. The highest step of one atom's removal didn't predict the measured activation energies of eight whole etches of Si and SiO₂, and missed our mark. Three of those, all by halogens or their atoms, had a stage for which no path to a stable product was found, and the other five were off by 0.8 eV on average (about 80%). These checks, and any counts of repeated searches, are from calculations in our DFT code, another code. The quickest 26 of 28 steps that were searched afresh in both codes had the same sort of outcome, though in one a search found only a part of the path. Their r²SCAN+rVV10 barriers and other energies differed by a mean 0.018 eV (under 2%), and by at most 0.05 eV but for two reaction energies (0.13 and 0.28 eV), whose searches probably found different products. The other 2 weren't compared.", "In a random 44 steps with a whole barrier, a harder search from another seed moved that by a mean 0.04 eV (3%), and lowered no highest saddle by over 0.05 eV, but in two it found only a barrier 0.3 or 0.5 eV (5 or 48%) higher. Of eight with a partial or stray path, it lowered one by 1.05 eV (75% of those barriers' mean). Of 11 with no barrier, it gave a saddle in one. ", "Energies are electronic ones, extrapolated to no smearing, with no zero-point, thermal or entropy terms and no spin–orbit coupling. They hold for this slab and coverage, and the slab's size wasn't varied for this case."], "doubts": ["The alloy is one random arrangement, with each layer half Ge and every dimer Si–Ge, whereas Ge gathers at a real face."], "reacting_bonds": {"mechanism_searched": "The reacting Ge atom gains OH, and the Si atom from which it parts gains H.", "site_and_mechanism": "directly", "bonds_to_form": ["Ge50–O82", "Si42–H83"], "bonds_to_break": ["O82–H83", "Ge50–Si42"]}, "outcome": "One saddle was found on the path.", "values": [{"quantity": "barrier", "definition": "The energy of the saddle less that of the path's start.", "eV": {"r²SCAN+rVV10": 1.77, "HSE06-D3(BJ)": 1.85, "rev-vdW-DF2": 1.7, "RPBE": 1.72, "ωB97M-V on a cluster": 1.93}, "agreement": "The slab's 3 methods with dispersion span 0.15 eV, or 8% of r²SCAN+rVV10's value.", "zero_point_term_to_add_eV": {"r²SCAN+rVV10": -0.11}}, {"quantity": "saddle's energy from the gas", "definition": "The energy of the saddle less that of the reactants apart. It's negative where the saddle lies below the gas's level.", "eV": {"r²SCAN+rVV10": 1.26, "HSE06-D3(BJ)": 1.39, "rev-vdW-DF2": 1.24, "RPBE": 1.71, "ωB97M-V on a cluster": 1.44}, "agreement": "The slab's 3 methods with dispersion agree on the sign, and span 0.15 eV, or 12% of r²SCAN+rVV10's value. RPBE, without dispersion, has the same sign as r²SCAN+rVV10.", "zero_point_term_to_add_eV": {"r²SCAN+rVV10": -0.04}}, {"quantity": "reverse barrier", "definition": "The energy of the saddle less that of the path's end.", "eV": {"r²SCAN+rVV10": 1.0, "HSE06-D3(BJ)": 0.95, "rev-vdW-DF2": 0.94, "RPBE": 0.98, "ωB97M-V on a cluster": 1.15}, "agreement": "The slab's 3 methods with dispersion span 0.06 eV, or 6% of r²SCAN+rVV10's value.", "zero_point_term_to_add_eV": {"r²SCAN+rVV10": -0.04}}, {"quantity": "adsorption energy", "definition": "The energy of the path's start less that of the reactants apart. It's negative where the gas binds, before it reacts. Only places near the reacting sites were searched.", "eV": {"r²SCAN+rVV10": -0.5, "HSE06-D3(BJ)": -0.46, "rev-vdW-DF2": -0.45, "RPBE": -0.01, "ωB97M-V on a cluster": -0.49}, "agreement": "The slab's 3 methods with dispersion agree on the sign, and span 0.05 eV, or 10% of r²SCAN+rVV10's value.", "zero_point_term_to_add_eV": {"r²SCAN+rVV10": 0.07}}, {"quantity": "reaction energy", "definition": "The energy of the path's end less that of the reactants apart. It's negative where the step releases energy. The product is the minimum in which this path ends, and may not be the lowest.", "eV": {"r²SCAN+rVV10": 0.27, "HSE06-D3(BJ)": 0.44, "rev-vdW-DF2": 0.3, "RPBE": 0.73, "ωB97M-V on a cluster": 0.29}, "agreement": "The slab's 3 methods with dispersion agree on the sign, and span 0.17 eV, or 63% of r²SCAN+rVV10's value. RPBE, without dispersion, has the same sign as r²SCAN+rVV10.", "zero_point_term_to_add_eV": {"r²SCAN+rVV10": 0.01}}], "rate_constants": {"about": "log₁₀ of rates in s⁻¹ over one saddle at one site, by harmonic transition-state theory. Each takes its method's energies, and r²SCAN+rVV10's quantum vibrations of the atoms that the zero-point terms cover, with those under 50 cm⁻¹ raised to that. The spread is that of the methods with dispersion. It isn't the whole error, since tunnelling, other paths, anharmonic motion and the other atoms' entropy are left out. None is given where a barrier is too low for the theory, or from a molecule that the method binds by under 3kT. They haven't been checked against measurements, and aren't rates of growth or etching.", "tables": [{"of": "From the gas over the saddle. It's for a free site and an ideal gas at 1 Torr, and holds while adsorbed molecules mostly desorb again. None is given where they would mostly fill the site.", "rates": [{"celsius": 25, "log10_per_second": {"r²SCAN+rVV10": -18.6, "HSE06-D3(BJ)": -20.8, "rev-vdW-DF2": -18.3, "RPBE": -26.2, "ωB97M-V on a cluster": -21.6}, "spread_in_decades": 3.3}, {"celsius": 250, "log10_per_second": {"r²SCAN+rVV10": -9.9, "HSE06-D3(BJ)": -11.1, "rev-vdW-DF2": -9.7, "RPBE": -14.2, "ωB97M-V on a cluster": -11.6}, "spread_in_decades": 1.9}, {"celsius": 600, "log10_per_second": {"r²SCAN+rVV10": -5.1, "HSE06-D3(BJ)": -5.9, "rev-vdW-DF2": -5.0, "RPBE": -7.7, "ωB97M-V on a cluster": -6.2}, "spread_in_decades": 1.2}]}, {"of": "From the path's start over the saddle. The molecule can desorb instead, so this doesn't rank gases by how readily they react.", "rates": [{"celsius": 25, "log10_per_second": {"r²SCAN+rVV10": -16.5, "HSE06-D3(BJ)": -17.9, "rev-vdW-DF2": -15.4, "RPBE": null, "ωB97M-V on a cluster": -19.2}, "spread_in_decades": 3.8}, {"celsius": 250, "log10_per_second": {"r²SCAN+rVV10": -4.7, "HSE06-D3(BJ)": -5.5, "rev-vdW-DF2": -4.0, "RPBE": null, "ωB97M-V on a cluster": -6.2}, "spread_in_decades": 2.2}, {"celsius": 600, "log10_per_second": {"r²SCAN+rVV10": 1.6, "HSE06-D3(BJ)": 1.1, "rev-vdW-DF2": 2.0, "RPBE": null, "ωB97M-V on a cluster": 0.7}, "spread_in_decades": 1.3}]}, {"of": "Backwards from the path's end over the saddle.", "rates": [{"celsius": 25, "log10_per_second": {"r²SCAN+rVV10": -3.8, "HSE06-D3(BJ)": -3.0, "rev-vdW-DF2": -2.8, "RPBE": -3.5, "ωB97M-V on a cluster": -6.4}, "spread_in_decades": 3.6}, {"celsius": 250, "log10_per_second": {"r²SCAN+rVV10": 3.2, "HSE06-D3(BJ)": 3.6, "rev-vdW-DF2": 3.8, "RPBE": 3.4, "ωB97M-V on a cluster": 1.7}, "spread_in_decades": 2.1}, {"celsius": 600, "log10_per_second": {"r²SCAN+rVV10": 6.9, "HSE06-D3(BJ)": 7.2, "rev-vdW-DF2": 7.2, "RPBE": 7.0, "ωB97M-V on a cluster": 6.0}, "spread_in_decades": 1.2}]}]}, "notes": ["A separate search over sites and conformers found no product of this equation alone that lies more than 0.05 eV below this path's."], "states": {"about": "All of these are r²SCAN+rVV10's, unless a key names another method. An atom's number is its place in the cell, and a bonded neighbour is any atom within about 1.3 times the sum of the covalent radii, which at a saddle can be a mere contact. Energies count from the surface before the step, with any arriving gas far away. An imaginary wavenumber is from DFT's curvature along a direction that the optimiser's model gave, so its size is roughly a lower limit. Stiff vibrations are the harmonic ones above 1300 cm⁻¹, of the atoms around the reacting bonds alone. A slab's gap and edges are those of the whole thin slab at its k-points, surface states and underside included, so they aren't the material's own. Those points omit Γ, so they can overstate even the slab's gap, and serve only to compare states. Where a molecule has no bound empty level, its LUMO is a state of its box. The dipole is the whole cell's, and is positive where its positive end is on top. Bader's charges are left out where their basins were doubtful, and on a slab with covalent bonds between like atoms, where their signs can mislead. Hirshfeld's are on another scale, and are usually several times smaller. ", "in_order": [{"state": "the surface before the step", "is": "a minimum", "lengths_Å": {"Ge50–Si42": 2.42}, "stiff_vibrations_per_cm": [2144, 2158, 3785], "bonded_neighbours_Å": {"Si42": "Si49 2.36, Si37 2.36, Si34 2.38, Ge50 2.42", "Ge50": "O80 1.81, Si47 2.40, Si42 2.42, Si53 2.46"}, "hirshfeld_charges_e": {"Si42": -0.01, "Ge50": 0.16}, "gap_eV": {"r²SCAN+rVV10": 1.66, "HSE06-D3(BJ)": 2.05}, "band_edges_from_the_vacuum_eV": {"r²SCAN+rVV10": {"highest_filled": -5.1, "lowest_empty": -3.44}, "HSE06-D3(BJ)": {"highest_filled": -5.31, "lowest_empty": -3.26}}, "dipole_e_Å": -0.03}, {"state": "the arriving gas", "is": "a molecule of H₂O", "lengths_Å": {"O82–H83": 0.96}, "stiff_vibrations_per_cm": [1629, 3778, 3882], "bonded_neighbours_Å": {"O82": "H83 0.96, H84 0.96", "H83": "O82 0.96"}, "hirshfeld_charges_e": {"O82": -0.31, "H83": 0.15}, "homo_lumo_gap_eV": {"r²SCAN+rVV10": 7.19, "HSE06-D3(BJ)": 7.95}}, {"state": "the path's start", "is": "a minimum", "energy_eV": -0.5, "lengths_Å": {"Ge50–O82": 3.6, "Si42–H83": 3.66, "O82–H83": 0.96, "Ge50–Si42": 2.4}, "stiff_vibrations_per_cm": [1636, 2154, 2157, 3464, 3794, 3818], "bonded_neighbours_Å": {"Si42": "Si49 2.35, Si37 2.36, Si34 2.38, Ge50 2.40", "Ge50": "O80 1.83, Si42 2.40, Si47 2.41, Si53 2.45", "O82": "H83 0.96, H84 0.98", "H83": "O82 0.96"}, "hirshfeld_charges_e": {"Si42": 0.01, "Ge50": 0.16, "O82": -0.27, "H83": 0.14}, "gap_eV": {"r²SCAN+rVV10": 1.65, "HSE06-D3(BJ)": 2.04}, "dipole_e_Å": 0.14}, {"state": "the saddle", "is": "a saddle", "energy_eV": 1.26, "lengths_Å": {"Ge50–O82": 1.96, "Si42–H83": 1.88, "O82–H83": 1.15, "Ge50–Si42": 3.39}, "angles_deg": {"H83–O82–Ge50": 90, "Si42–Ge50–O82": 62, "O82–H83–Si42": 168, "Ge50–Si42–H83": 39}, "imaginary_wavenumber_per_cm": 585, "stiff_vibrations_per_cm": [1424, 2116, 2165, 3706, 3769], "bonded_neighbours_Å": {"Si42": "H83 1.88, Si49 2.35, Si37 2.35, Si34 2.35", "Ge50": "O80 1.80, O82 1.96, Si47 2.41, Si53 2.42", "O82": "H84 0.97, H83 1.15, Ge50 1.96", "H83": "O82 1.15, Si42 1.88"}, "hirshfeld_charges_e": {"Si42": -0.08, "Ge50": 0.29, "O82": -0.19, "H83": 0.04}, "gap_eV": {"r²SCAN+rVV10": 1.51, "HSE06-D3(BJ)": 1.92}, "dipole_e_Å": 0.17}, {"state": "the path's end", "is": "a minimum", "energy_eV": 0.27, "lengths_Å": {"Ge50–O82": 1.8, "Si42–H83": 1.48, "O82–H83": 2.34, "Ge50–Si42": 3.6}, "stiff_vibrations_per_cm": [2162, 2180, 2194, 3772, 3777], "bonded_neighbours_Å": {"Si42": "H83 1.48, Si37 2.35, Si49 2.35, Si34 2.35", "Ge50": "O82 1.80, O80 1.82, Si53 2.44, Si47 2.46", "O82": "H84 0.97, Ge50 1.80", "H83": "Si42 1.48"}, "hirshfeld_charges_e": {"Si42": 0.06, "Ge50": 0.31, "O82": -0.31, "H83": -0.09}, "gap_eV": {"r²SCAN+rVV10": 1.76, "HSE06-D3(BJ)": 2.16}, "dipole_e_Å": 0.01}]}, "structures": {"about": "Positions in Å of the reacting groups and the atoms that hold them, with the vacuum along +z. The minima and saddles are r²SCAN+rVV10's. The slab is periodic in its plane, so two bonded atoms may be printed a cell apart.", "the path's start": "Si34 5.53 8.31 12.66; Si37 8.28 5.55 12.37; Si42 6.96 6.83 13.86; Si47 9.78 9.63 13.91; Si49 6.07 5.06 15.13; Ge50 8.82 7.75 15.07; Si53 10.55 6.02 15.14; O80 8.20 8.14 16.75; O82 5.50 8.37 16.33; H83 5.06 7.70 16.86; H84 6.43 8.35 16.64", "the saddle": "Si34 5.51 8.26 12.62; Si37 8.27 5.62 12.43; Si42 6.96 6.91 13.89; Si47 9.87 9.65 13.96; Si49 6.03 5.10 15.06; Ge50 9.64 7.97 15.67; Si53 10.75 5.87 15.21; O80 10.54 8.39 17.18; O82 7.87 8.13 16.49; H83 7.39 7.71 15.54; H84 7.74 7.50 17.22", "the path's end": "Si34 5.46 8.31 12.57; Si37 8.28 5.56 12.36; Si42 6.87 6.83 13.73; Si47 9.84 9.63 14.06; Si49 6.07 5.12 15.14; Ge50 9.55 7.96 15.84; Si53 10.72 5.91 15.23; O80 10.71 8.40 17.17; O82 8.00 7.88 16.75; H83 7.78 7.77 14.43; H84 8.23 7.84 17.69"}, "run_times": ["relaxations with the learned potential PET-MAD and D3(BJ) (81 atoms): 56 s on 8 vCPUs (AMD EPYC).", "search for the step's paths with the learned potential PET-MAD and D3(BJ) (84 atoms): 2,181 s on 16 vCPUs (AMD EPYC).", "starts for a second search with the learned potential PET-MAD and D3(BJ) (84 atoms): 289 s on 8 vCPUs (AMD EPYC).", "searches for saddles and their ends with a learned potential, and not DFT (84 atoms): 62 s on one shared H100.", "single points on a second search's paths with the learned potential PET-MAD and D3(BJ) (84 atoms): 53 s on 4 vCPUs (AMD EPYC).", "search for the lowest product with the learned potential PET-MAD and D3(BJ) (84 atoms): 332 s on 16 vCPUs (AMD EPYC).", "first guesses at the step's saddles with the learned potential PET-MAD and D3(BJ) (84 atoms): 209 s on 16 vCPUs (AMD EPYC).", "relaxations with a learned potential, and not DFT (84 atoms): 34 s on one shared H100.", "checks of the proposed structures with the learned potential PET-MAD and D3(BJ) (84 atoms): 14 s on 8 vCPUs (AMD EPYC).", "single points of a molecule or a capped cluster in HSE06-D3(BJ), ωB97M-V, r²SCAN+rVV10, in a triple-zeta basis, in PySCF, 4 runs (26 to 29 atoms): 240 to 425 s each on 16 vCPUs (AMD EPYC).", "single points of a molecule or a capped cluster in HSE06-D3(BJ), ωB97M-V, r²SCAN+rVV10, in a triple-zeta basis, in PySCF (3 atoms): 12 s on 8 vCPUs (AMD EPYC)."]}